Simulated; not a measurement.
{"formula": "K2AlF6", "space_group": "P-3m1", "property": "magnetic ground state among collinear orders", "method": {"name": "r²SCAN", "program": "dft", "known_error": "On oxides and halides that come out as metals without a U in our tests, it told rightly whether a magnet has a net moment or is an antiferromagnet in 25 of 44, and gave moments to 32 of 38 that have no magnetic order. Its competing phases and elements may have used any of our builds. Put on one zero, their energies agreed within 0.13 meV per atom in nine of ten, but about one magnetic run in fifty ended in another state."}, "notes": ["The moments are spins alone, and a site's is that within a sphere whose radius is about 0.4 of its atom's shortest bond.", "r²SCAN can give a metal moments that are too large, or that the real one lacks, and can choose the wrong order."], "caution": "Some of these results are doubtful; see the notes after them.", "structure": {"cell": {"a": 5.579, "c": 4.579}, "sites": [["K", "2d", "1/3", "2/3", 0.3027], ["Al", "1a", 0, 0, 0], ["F", "6i", 0.1537, 0.8463, 0.7788]], "relaxed_in": "r²SCAN", "starting_structure": "a calculated one from the Alexandria database"}, "values": {"magnetic_order": "ferromagnetic", "kind_of_order_is_decided_in_this_method": false, "net_moment_μB_per_formula_unit": 1.0, "magnetisation_T": 0.094, "site_moments_μB": {"F": 0.16}, "spin_polarisation_at_fermi_level_percent": -100, "whole_band_gap_of_the_insulating_spin_eV": 9.14, "list_of_orders": [{"order": "parallel spins", "energy_meV_per_magnetic_atom": 0}, {"order": "spins opposed in all of the F–F pairs at 2.95 Å and none at 3.01 Å", "energy_meV_per_magnetic_atom": 1.8}, {"order": "spins opposed in none of the F–F pairs at 2.95 Å and 2/3 at 3.01 Å (0.2 μB on only 2/3 of the F)", "energy_meV_per_magnetic_atom": 4.3}, {"order": "no moments", "energy_meV_per_magnetic_atom": 21}]}, "ground_state": {"method": "r²SCAN", "program": "dft", "energy_above_hull_meV_per_atom": 62}, "notes_on_the_results": {"notes": ["By their coarse meshes of k-points, the list's energies can be several meV off.", "The polarisation is averaged over about 0.1 eV, and is negative since it favours the minority spin.", "The magnetic order is undecided, since the lowest states are too close to rank with confidence. One of them has opposed spins and no net moment, and the values are for another.", "This is the lowest state found from 14 collinear starts. The list's distances and energies, per F, are from rougher runs with fewer k-points, on the structure relaxed from parallel spins. With the two compared states relaxed and with the full k-points, the best other state lies 1.7 meV per F higher.", "It is a half-metal, with its gap in the majority spin. The crystal's carriers and moments are those of holes in its anions' p bands. A functional without exact exchange spreads such holes too far, and so can a hybrid on the same symmetric structure. A real crystal would probably trap them, on single anions or in bonds between two, and not be a magnetic metal."]}}